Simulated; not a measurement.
{"formula": "V4Zn5", "space_group": "I4/mmm", "property": "orbital make-up of the electronic states", "method": {"name": "r²SCAN, with Löwdin's projections of the states", "program": "our DFT code", "known_error": "In our tests on 61 crystals, our DFT code and VASP agreed within 0.05 eV on a centre and 1 point on a share nine times in ten, but another choice of orbitals often changes a share by 10 to 60% of itself, and typically moves a centre by 0.1 eV, or by 0.3 for an early metal's d and 0.7 for a metal's p."}, "notes": ["Our DFT code projects the states on free atoms' orbitals, made orthogonal by Löwdin's method, and our own script averages over energy, so counts and shares are approximate.", "A shell's centre is the mean energy of the middle 80% of its filled states, over all its element's atoms, and its marks are the means around their 10% and 90% points. Its count includes its share of the bonds, so a formally empty shell has one too.", "In our tests against measurement (in arXiv:1505.05245 and arXiv:2007.11150), r²SCAN put the d states of Zn and Cd 1.6 to 3.2 eV too high.", "Energies are from the Fermi level, and states are counted down to −17 eV. A shell may have gaps between its marks, so its centre is a mean and needn't be a level. Weight in a distant band can pull a mark far out, and the centre too.", "Densities of states are of both spins, and are converged to about 5%, except beside narrow peaks and in dips. Those at the Fermi level are averaged over about 0.1 eV, so beside a steep edge they take in its tail.", "The rest of the states lies in shells that aren't named, such as most elements' outer s, or in no orbital, as between the atoms. Most metals' empty p shells aren't projected on, so their neighbours' counts and shares take in part of that weight."], "caution": "The crystal's structure or ground state is in some doubt; see the notes after the results.", "structure": {"cell": {"a": 8.728, "c": 3.244}, "sites": [["V", "8i", 0.3421, 0, 0], ["Zn", "2a", 0, 0, 0], ["Zn", "8h", 0.3304, 0.3304, 0]], "relaxed_in": "r²SCAN", "starting_structure": "a calculated one from the Materials Project"}, "values": {"filled_shells": {"V 3d": {"electrons_per_atom": 4.1, "centre_eV": -1.45, "lower_mark_eV": -3.4, "upper_mark_eV": -0.3}, "Zn 3d": {"electrons_per_atom": 10.0, "centre_eV": -7.4, "lower_mark_eV": -8.0, "upper_mark_eV": -6.9}}, "states_at_the_fermi_level_per_eV_per_atom": 0.55, "mean_states_per_eV_per_atom_in_ranges_from_the_fermi_level": {"−1.5 to 0 eV": 0.9, "−0.3 to 0 eV": 0.71, "0 to 0.3 eV": 0.48, "0 to 1.5 eV": 0.52}, "shares_at_the_fermi_level_percent": {"V 3d": 79, "Zn 3d": 1, "the rest": 20}, "states_at_the_fermi_level_per_eV_per_atom_of_its_element": {"V 3d": 0.98, "Zn 3d": 0.012}}, "ground_state": {"method": "r²SCAN", "program": "our DFT code", "energy_above_hull_meV_per_atom": 39, "magnetic_order": "antiferromagnetic"}, "notes_on_the_results": {"notes": ["Within 1.5 eV of the Fermi level the density of states, per eV and atom and averaged over about 0.1 eV, is highest (1.34) at −1.15 eV. It stays above half of that from −2.08 to −0.53 eV. Within 1.5 eV of the Fermi level it is lowest (0.24) at +0.85 eV.", "The remaining notes are on the crystal's structure and ground state.", "DFT often gives a metal weak moments that the real one lacks, so this one's may not be real."]}, "run_times": {"this_property": ["Our DFT code, r²SCAN single point with density of states (9 atoms, 12×12×12 k-mesh, 22×22×22 k-mesh for the density of states, spin-polarised): 2.3 min on 16 vCPUs (AMD EPYC)."]}}